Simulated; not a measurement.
{"formula": "AgSeO4", "space_group": "P2_1/c", "property": "altermagnetism and spin splitting", "method": {"name": "r²SCAN+rVV10", "program": "dft", "known_error": "Its classing of a given order agreed with a second analysis for all 137 antiferromagnets in our tests, so it is as sure as the calculated order and structure."}, "notes": ["In the calculated order, spins are opposed in all of the Ag–Ag pairs at 4.19 Å and in none at 4.31 Å. The real crystal's pattern can be another.", "The remaining notes are on the crystal's structure and ground state.", "Without a U, the gap in r²SCAN+rVV10 of a compound with moments on an open d shell can be several times too narrow.", "r²SCAN+rVV10 can choose the wrong magnetic order, or give one to a crystal that really has none."], "caution": "The crystal's structure or ground state is in some doubt; see the notes after the results.", "structure": {"cell": {"a": 4.749, "b": 4.674, "c": 13.853, "beta": 90.89}, "sites": [["Ag", "4e", 0.2432, 0.0213, 0.3451], ["Se", "4e", 0.2561, 0.0157, 0.1123], ["O", "4e", 0.0651, 0.2449, 0.0513], ["O", "4e", 0.0479, 0.6501, 0.6925], ["O", "4e", 0.4673, 0.1954, 0.1889], ["O", "4e", 0.4413, 0.7321, 0.5578]], "relaxed_in": "r²SCAN+rVV10", "starting_structure": "a calculated one from the Alexandria database"}, "values": {"is_altermagnet": false, "largest_spin_moment_within_a_sphere_μB": 0.36}, "ground_state": {"method": "r²SCAN+rVV10", "program": "dft", "energy_above_hull_meV_per_atom": 60, "magnetic_order": "antiferromagnetic"}, "notes_on_the_results": {"notes": ["It isn't an altermagnet, since a translation takes one spin's atoms to the other's, which makes the two spins' bands the same at every k-point. None of the orders that were searched is one.", "The remaining notes are on the crystal's structure and ground state.", "Another structure of this formula, one built by analogy with a form of CuSeO₄, in space group Pnma, lies 39 meV per atom below the crystal."]}}